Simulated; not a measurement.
{"formula": "ScMoGe", "space_group": "Pnma", "property": "relaxed structure and formation energy", "method": {"name": "r²SCAN", "program": "dft", "known_error": "On alloys and other crystals with few anions or none in our tests, it missed measured formation enthalpies by 0.05 eV per atom and volumes by 1.5% on average. Its competing phases and elements may have used any of our builds. Put on one zero, their energies agreed within 0.13 meV per atom in nine of ten, but about one magnetic run in fifty ended in another state."}, "notes": ["A learned potential took the relaxation's first steps, and DFT finished it. No distortion of lower symmetry was looked for, except any that an order of spins or orbitals brings, so the crystal may be unstable against one.", "The hull is built from a list of measured and predicted phases of these elements, in the same method. Most of those were relaxed by a learned potential and then loosely by DFT, which in a few left the potential's cell as it was.", "In our tests the cohesive energies of 22 transition metals missed by 0.4 eV per atom on average, and a compound carries its elements' errors in proportion.", "The states at the Fermi level are averaged over about 0.1 eV.", "The formation energy is relative to hcp Sc (ferromagnetic in r²SCAN, unlike the real metal; the moments lower that metal by about 40 meV per Sc atom), bcc Mo and diamond Ge.", "Our list of phases has no other structure of this formula, so none was compared."], "structure": {"cell": {"a": 7.077, "b": 3.567, "c": 8.305}, "sites": [["Sc", "4c", 0.05, 0.25, 0.1651], ["Mo", "4c", 0.1206, 0.25, 0.5555], ["Ge", "4c", 0.2491, 0.25, 0.8594]], "relaxed_in": "r²SCAN", "before_relaxation": {"source": "a calculated one from the Open Quantum Materials Database", "space_group": "Pnma", "cell": {"a": 7.103, "b": 3.569, "c": 8.338}, "sites": [["Sc", "4c", 0.0504, 0.25, 0.1649], ["Mo", "4c", 0.1214, 0.25, 0.5566], ["Ge", "4c", 0.2488, 0.25, 0.8596]]}}, "values": {"formation_energy_eV_per_atom": -0.611, "energy_above_hull_meV_per_atom": 0, "cohesive_energy_eV_per_atom": 5.12, "band_gap_eV": 0.0, "states_at_fermi_level_per_eV_per_atom": 0.45, "unenhanced_sommerfeld_coefficient_mJ_per_K2_per_mol_of_atoms": 1.06, "density_g_per_cm3": 6.77, "volume_Å3_per_atom": 17.47, "magnetic_order": "none", "dimensions_of_bonding": 3, "is_polar": false, "nearest_neighbours_Å": {"Mo–Ge": 2.59, "Sc–Ge": 2.78}, "neighbours": {"Sc": "5 Ge (2 at 2.78, 2 at 2.79 and 1 at 2.90 Å), 6 Mo at 3.07 to 3.55 Å and 4 Sc (2 at 3.35 and 2 at 3.57 Å)", "Mo": "4 Ge (2 at 2.59, 1 at 2.68 and 1 at 2.72 Å), 2 Mo at 2.64 Å and 5 Sc (2 at 3.07, 2 at 3.17 and 1 at 3.28 Å)", "Ge": "4 Mo (2 at 2.59, 1 at 2.68 and 1 at 2.72 Å) and 5 Sc (2 at 2.78, 2 at 2.79 and 1 at 2.90 Å)"}, "shortest_distances_of_other_pairs_Å": {"Ge–Ge": 3.57}, "lowest_mixture_of_other_formulas": [{"formula": "Sc5Ge4", "space_group": "Pnma", "share_of_atoms": 0.5, "formation_energy_eV_per_atom": -0.927, "structure_is_from": "the Materials Project"}, {"formula": "Sc2Mo3Ge4", "space_group": "Pnma", "share_of_atoms": 0.25, "formation_energy_eV_per_atom": -0.572, "structure_is_from": "the Materials Project"}, {"formula": "Mo", "share_of_atoms": 0.25}], "energy_above_that_mixture_meV_per_atom": -5}, "notes_on_the_results": {"notes": ["The relaxed crystal is itself among the listed phases, one from OQMD.", "No lower state came from starting with parallel or opposed spins."]}, "run_times": {"relaxation_and_ground_state": ["The learned potential PET-MAD, first guess at the structure, which DFT may not use (12 atoms): 16 s on 4 vCPUs (AMD EPYC).", "r²SCAN single point, 10 runs (12 atoms): from 9 s (168 k-points, light settings) to 31 s (168 k-points, spin-polarised, light settings) on 4 vCPUs, summing to 3.0 min.", "r²SCAN single point, 2 runs (24 atoms, 96 k-points, spin-polarised, light settings): 31 s each on 16 vCPUs.", "r²SCAN relaxation (12 atoms, 192 k-points, 7 steps): 13 s on 16 vCPUs (AMD EPYC).", "r²SCAN single point with band energies (12 atoms, 216 k-points, bands at 210 k-points): 12 s on 16 vCPUs (AMD EPYC).", "Together these used 36 vCPU-minutes."]}}